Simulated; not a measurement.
{"formula": "Cs2AlF6", "space_group": "Fm-3m", "property": "effective masses", "method": {"name": "r²SCAN without spin–orbit coupling or phonons, as the bare bands' conductivity masses, averaged over each edge's carriers at 300 K", "program": "The DFT code and BoltzTraP2 26.3.1"}, "notes": ["The distance to the next band is the least at one k-point, among the states within 0.1 eV of the edge.", "The masses are averaged over magnetic domains.", "A density-of-states mass is that of one band with both spins which would hold as many carriers.", "The moments are held in their order, which a real crystal may have lost at 300 K. Another order, even of nearly the same energy, can halve or double a heavy mass.", "Values are capped at 50 mₑ. A heavier mass is only rough, and the interpolation's noise can make it far too light.", "Coordinates of k are in the reciprocal axes of the conventional cell.", "The remaining notes are on the crystal's structure and ground state.", "By the formula's charges, its anions' p bands have holes, which r²SCAN tends to spread too far. A real crystal would probably trap those, on single anions or between two, and so have a wider gap.", "r²SCAN can choose the wrong magnetic order, or give one to a crystal that really has none."], "caution": "Some of these results are doubtful; see the notes after them.", "values": {"electron_mass_mₑ": "over 50", "electron_density_of_states_mass_mₑ": 27, "effective_density_of_conduction_states_at_300_K_per_cm3": 3.6e+21, "conduction_bottom_at": "near k = (0.98, 0.5, 0.02)", "distance_to_the_next_conduction_band_of_its_spin_eV": "over 5", "distance_to_the_conduction_bottom_of_the_other_spin_eV": "over 5", "hole_mass_mₑ": "over 50", "hole_density_of_states_mass_mₑ": 29, "effective_density_of_valence_states_at_300_K_per_cm3": 3.9e+21, "valence_top_at": "Γ", "distance_to_the_next_valence_band_of_its_spin_eV": 0.0, "distance_to_the_valence_top_of_the_other_spin_eV": 0.33}, "structure": {"cell": {"a": 8.966}, "sites": [["Cs", "8c", 0.25, 0.25, 0.25], ["Al", "4a", 0, 0, 0], ["F", "24e", 0.2004, 0, 0]], "relaxed_in": "r²SCAN", "starting_structure": "a calculated one, made by putting other elements into a structure from the Materials Project or the Crystallography Open Database and relaxing it with the learned potential PET-OMat"}, "ground_state": {"method": "r²SCAN", "program": "dft", "energy_above_hull_meV_per_atom": 47, "magnetic_order": "ferromagnetic", "kind_of_order_is_decided_in_this_method": false}, "notes_on_the_results": {"notes": ["Electrons, whose edge lies at a point near k = (0.98, 0.5, 0.02): 150 mₑ in all directions. Their density-of-states mass, that of one band with both spins which would hold as many carriers as all their valleys do, is 27.3 mₑ. At the edge's own wavevector, the next band of its spin lies 9.83 eV higher. Among the states within 0.1 eV of the edge, that vertical distance falls to about 8.08 eV. The other spin's edge lies about 8.09 eV higher.", "Holes, whose edge lies at Γ: 96 mₑ in all directions. Their density-of-states mass, that of one band with both spins which would hold as many carriers as all their valleys do, is 28.8 mₑ. Two bands of one spin meet at the edge, to within 5 meV. The other spin's edge lies about 0.33 eV lower.", "HSE06 puts the conduction bottom near k = (0.87, 0.28, 0.28), so the electrons' masses may differ from these.", "HSE06 puts the valence top near k = (0.87, 0.28, 0.28), so the holes' masses may differ from these.", "The gap of these bands, 0.12 eV, is well under HSE06's, 0.94, so their edges may be other states than the real ones, or have other shapes.", "The remaining notes are on the crystal's structure and ground state.", "The crystal's relaxation began in space group I4/mmm with 9 atoms in the primitive cell, and ended within 0.03 Å of the higher symmetry of space group Fm-3m.", "The magnetic order is undecided, since the lowest states are too close to rank with confidence.", "A distortion to a lower symmetry strains the crystal by up to 1.0% and shifts atoms by up to 0.01 Å, which is averaged out in the structure that is given."], "on_the_method": {"known_error": "We have no test on magnets or on bands as narrow as its electrons' and holes', whose masses depend strongly on the functional, and whose real carriers often hop as small polarons."}}, "run_times": {"this_property": ["r²SCAN single point with band energies, 5 runs (9 atoms, 6×6×6 k-mesh, spin-polarised): from 5 s (bands at 88 k-points) to 26 s (bands at 320 k-points) on 16 vCPUs, summing to 81 s.", "BoltzTraP2, band interpolation and Boltzmann transport (9 atoms, 9 bands, 166 irreducible k-points): 6 s on 4 vCPUs (AMD EPYC).", "Together these used 22 vCPU-minutes."]}}